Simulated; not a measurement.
{"formula": "CuCo2F6", "space_group": "P4_2/mnm", "property": "Raman spectrum", "method": {"name": "harmonic modes at Γ, from force constants by displacements in r²SCAN+U", "program": "The DFT code, with our own scripts for the modes and their symmetries", "known_error": "In our tests on 11 magnets with a gap, ten of them with a U, half of 62 measured Raman lines were met within 1.2%, and nine in ten within 3.8%."}, "notes": ["Only a few kinds of bond are examined in naming a mode's motion, so it may also stretch others.", "Scattering by magnons is left out.", "The remaining notes are on the crystal's structure and ground state.", "r²SCAN+U can choose the wrong magnetic order, or give one to a crystal that really has none."], "caution": "Some of these results are doubtful; see the notes after them.", "values": {"lines_allowed_by_symmetry": 16, "strongest_line_cm-1": null, "strongest_line_percent_of_area": null, "strongest_line_efficiency_1e-9_per_cm_per_sr": null, "total_efficiency_1e-9_per_cm_per_sr": null, "lines": [{"frequency_cm-1": 61, "symmetry": "Eg", "kinetic_energy_and_motion": "F 56%, Co 44%"}, {"frequency_cm-1": 63, "symmetry": "B1g", "kinetic_energy_and_motion": "F 100%"}, {"frequency_cm-1": 130, "symmetry": "Eg", "kinetic_energy_and_motion": "Co 51%, F 49%"}, {"frequency_cm-1": 174, "symmetry": "Eg", "kinetic_energy_and_motion": "F 100%"}, {"frequency_cm-1": 200, "symmetry": "B2g", "kinetic_energy_and_motion": "Co 68%, F 32%"}, {"frequency_cm-1": 223, "symmetry": "B1g", "kinetic_energy_and_motion": "F 100%"}, {"frequency_cm-1": 235, "symmetry": "Eg", "kinetic_energy_and_motion": "Co 71%, F 29%"}, {"frequency_cm-1": 254, "symmetry": "A1g", "kinetic_energy_and_motion": "Co 91%"}, {"frequency_cm-1": 291, "symmetry": "Eg", "kinetic_energy_and_motion": "F 92%; stretches Co–F"}, {"frequency_cm-1": 365, "symmetry": "A1g", "kinetic_energy_and_motion": "F 92%; stretches Co–F"}, {"frequency_cm-1": 393, "symmetry": "B2g", "kinetic_energy_and_motion": "F 93%; stretches Cu–F"}, {"frequency_cm-1": 394, "symmetry": "A1g", "kinetic_energy_and_motion": "F 100%; stretches Co–F"}, {"frequency_cm-1": 414, "symmetry": "Eg", "kinetic_energy_and_motion": "F 75%, Co 25%; stretches Co–F"}, {"frequency_cm-1": 461, "symmetry": "B2g", "kinetic_energy_and_motion": "F 77%, Co 23%; stretches Co–F"}, {"frequency_cm-1": 486, "symmetry": "A1g", "kinetic_energy_and_motion": "F 99%; stretches Co–F and Cu–F"}, {"frequency_cm-1": 524, "symmetry": "B2g", "kinetic_energy_and_motion": "F 99%; stretches Co–F"}], "optical_modes_by_where_symmetry_allows_them": {"Raman": "4A1g + 2B1g + 4B2g + 6Eg", "infrared": "4A2u + 8Eu", "neither Raman nor infrared": "A1u + 2A2g + 5B1u + B2u"}}, "structure": {"cell": {"a": 4.616, "c": 9.682}, "sites": [["Cu", "2a", 0, 0, 0], ["Co", "4e", 0, 0, 0.3332], ["F", "4f", 0.2948, 0.2948, 0], ["F", "8j", 0.3031, 0.3031, 0.3315]], "relaxed_in": "r²SCAN+U (U = 2.3 eV on Co)", "starting_structure": "a calculated one from the Alexandria database"}, "ground_state": {"method": "r²SCAN+U", "program": "dft", "energy_above_hull_meV_per_atom": 15, "magnetic_order": "antiferromagnetic"}, "notes_on_the_results": {"notes": ["The lines' areas aren't calculated. The DFT code gives a magnet's only in a GGA, and in PBEsol without a U this one has no gap, or almost none.", "Its harmonic spectrum, by frozen waves, has a mode of 33i cm⁻¹ at A, so the crystal may distort at 0 K, and all of this is for the undistorted structure.", "The remaining notes are on the crystal's structure and ground state.", "The crystal has moments on Cu, which has no U, and in our tests on such compounds the gap in r²SCAN+U was typically a third of HSE06's."]}, "run_times": {"this_property": ["r²SCAN+U finite-difference Γ-point phonons with their ground state (18 atoms, 100 k-points, spin-polarised): 10 min on 16 vCPUs (Intel Xeon).", "PBEsol single point (18 atoms, 75 k-points, spin-polarised): 23 s on 4 vCPUs (Intel Xeon).", "Together these used 2.7 vCPU-hours."]}}